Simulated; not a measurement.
{"material": "amorphous Mo₆₁Ti₂₆Al₁₃", "nominal_atomic_percent": {"Al": 13.0, "Mo": 61.0, "Ti": 26.0}, "how_its_cells_were_made": "The learned potential PET-MAD-S 1.6 cooled 6 melts of about 100 atoms (starting temperature 2200 to 2500 K) at 25 to 230 K/ps, with its pressure corrected to DFT's, to 45% of their starting temperature, and then to 300 K in a few ps. VASP, in r²SCAN at one k-point, without spin, then relaxed each glass's atoms and volume at 0 K. So fast a quench leaves more disorder than a real glass has, and the composition may really crystallise or unmix.", "cell": "Number 5 of 6. One cell's values scatter about the glass's.", "atoms_in_the_cell": {"Al": 12, "Mo": 60, "Ti": 26}, "structure": {"method": "A learned potential's quench, relaxed in r²SCAN by VASP.", "cubic_cell_side_angstrom": 11.653, "positions_angstrom": {"Al": [[4.55, 1.08, 5.69], [2.94, 10.0, 2.64], [1.96, 11.14, 9.47], [0.71, 2.29, 0.75], [0.03, 11.59, 11.1], [2.39, 1.13, 7.35], [8.72, 3.9, 9.8], [5.21, 7.64, 5.47], [2.96, 7.03, 10.55], [10.15, 7.86, 8.01], [8.58, 0.22, 5.67], [10.99, 7.31, 4.13]], "Mo": [[7.06, 1.75, 9.99], [6.7, 0.43, 7.77], [0.46, 6.77, 11.55], [2.88, 1.39, 2.69], [0.41, 4.85, 1.65], [11.03, 11.36, 6.47], [3.74, 4.99, 9.06], [1.98, 0.24, 4.84], [10.18, 4.93, 3.51], [0.82, 9.69, 4.35], [5.17, 7.97, 0.36], [7.24, 3.19, 0.61], [7.67, 1.33, 3.13], [9.81, 9.28, 5.53], [5.14, 1.39, 1.37], [10.12, 9.29, 2.7], [2.66, 7.78, 4.44], [7.15, 5.2, 5.17], [2.2, 2.09, 9.98], [4.39, 2.84, 11.07], [3.85, 9.39, 9.83], [9.6, 1.87, 11.12], [0.54, 2.7, 3.55], [10.98, 10.28, 8.71], [4.72, 5.29, 0.19], [7.77, 7.71, 6.4], [7.98, 6.12, 8.49], [6.31, 6.19, 2.05], [0.65, 11.38, 2.06], [0.76, 8.16, 2.09], [6.15, 4.4, 9.78], [7.59, 5.99, 11.45], [4.78, 2.32, 8.21], [4.7, 0.47, 10.15], [2.08, 9.33, 0.13], [1.52, 5.56, 3.83], [2.58, 0.25, 0.31], [0.19, 2.1, 6.14], [9.18, 1.59, 8.01], [5.28, 11.56, 3.38], [2.8, 5.73, 6.31], [10.07, 6.27, 10.15], [9.64, 6.08, 6.03], [5.57, 7.21, 9.68], [11.49, 3.95, 10.15], [9.98, 2.3, 2.28], [8.32, 8.33, 10.05], [6.9, 2.23, 5.41], [5.98, 8.88, 7.7], [4.25, 10.97, 7.75], [0.24, 4.68, 5.8], [3.31, 7.77, 7.79], [7.85, 4.26, 2.87], [4.68, 3.88, 6.17], [3.07, 3.86, 2.11], [7.94, 10.3, 3.36], [9.09, 11.13, 10.34], [0.96, 8.48, 9.41], [9.73, 4.3, 0.59], [7.32, 0.24, 0.7]], "Ti": [[8.46, 10.16, 7.77], [7.75, 9.06, 0.96], [7.44, 3.54, 7.48], [9.64, 6.8, 1.47], [9.43, 2.95, 5.16], [10.69, 9.07, 11.53], [1.74, 10.04, 7.08], [2.65, 3.16, 4.91], [3.81, 9.92, 5.28], [2.11, 4.58, 11.18], [4.94, 10.48, 0.76], [9.75, 11.44, 1.3], [11.57, 1.41, 8.82], [10.42, 4.13, 7.76], [0.69, 7.62, 6.42], [6.44, 10.34, 5.54], [6.51, 10.24, 10.09], [1.01, 5.99, 8.67], [1.83, 3.6, 7.86], [8.06, 7.45, 3.77], [10.6, 0.22, 3.96], [2.98, 6.81, 1.72], [5.33, 3.18, 3.28], [5.43, 8.75, 2.98], [5.58, 5.88, 7.37], [4.42, 5.59, 3.98]]}}, "density": {"method": "The volume that VASP's r²SCAN gave after the learned potential's quench.", "known_error": "Against 31 measured amorphous metals it was 3% high on average, and its root-mean-square error in a change was 9%.", "g_per_cm3": 7.69}, "resistivity": {"method": "Calculated by the Kubo–Greenwood formula, in r²SCAN without spin, by our plane-wave PAW DFT code, at 500 eV on a shifted 3×3×3 mesh. The formula's delta function is broadened to a half-width of 0.1 eV at 1/e of its height. The conductivity is averaged over the axes. The structure is VASP's relaxed one, with no thermal motion, so the temperature enters only by the Fermi function. Spin–orbit coupling, localisation beyond the cell, and a real sample's impurities, voids and surfaces are left out.", "known_error": "It narrowly missed our bar on 93 measured amorphous metals with under 40% of Mn, Fe and Co. It was about 10% low on average, and the root-mean-square error of the logarithm was 26% (32% among films), against 53% for one constant. By a split made afterwards, the 71 that are based on transition metals give 21% against 28%, with 83% of clearly different pairs in the right order, where our bar is 85%. All ten that measure over 300 µΩ cm came out at 0.4 to 0.7 of that. Only one of the 93 held nitrogen, and none was a boride or phosphide of an early transition metal.", "cautions": ["Some of these results are doubtful; see the notes after them."], "at_300_k_microohm_cm": 127.0, "at_other_broadenings_microohm_cm": {"0.05 eV": 126.0, "0.2 eV": 127.0, "0.4 eV": 126.0}, "notes_on_the_results": {"cautions": ["In this cell, Bragg reflections are stronger than in most of our glasses, and such partial order can lower the resistivity.", "Among the checked alloys that were calculated at 100 to 200 µΩ cm, one constant did as well as this method (22%), so a small difference from another such alloy may not be real."]}}, "density_of_states": {"method": "Our sums over the same levels, in r²SCAN without spin, by our plane-wave PAW DFT code, each broadened by exp(−x²/s²) with s = 0.15 eV, and counting both spins.", "known_error": "It wasn't checked against measurements. A measured Sommerfeld coefficient is larger than the bare one, by the electrons' coupling to vibrations and spins.", "at_the_fermi_level_per_ev_and_atom": 0.87}, "run_times": ["r²SCAN ground state and Kubo–Greenwood sums in our DFT code (98 atoms): 258 s on 16 vCPUs (AMD EPYC)."]}